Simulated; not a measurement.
{"formula": "SrBr2·H2O", "space_group": "Pnma", "property": "Seebeck coefficient against doping and temperature", "of": {"carriers": "electrons"}, "method": {"name": "Boltzmann equation at a constant relaxation time, on HSE06's bands with spin–orbit coupling, as our own script fitted them to its levels and r²SCAN's", "program": "The DFT code and BoltzTraP2 26.3.1", "known_error": "In our only tests with gaps over 1 eV in r²SCAN, on three oxides and TiCoSb, whose gaps reach 2.2 eV, it fell short of all 14 measured coefficients, typically by a third. Our checks add no k-points between the lines that a note describes, so a value can occasionally be off by several times what they show, above all where many bands cross near an edge, as in a supercell."}, "notes": ["Each mass is that of one parabolic band with as many electrons and the same conductivity or Seebeck coefficient.", "The values without an axis are for grains of all orientations side by side.", "While one sign of carrier conducts, the coefficient depends on how the relaxation time changes with energy, and not on its length. The second set of values has scattering in proportion to the density of states, which in doped crystals missed measurements by more, nearly always falling short, and sometimes had the wrong sign.", "Doping only moves the Fermi level in the static crystal's bands, which is crude at 10²¹ per cm³. Phonon drag and polarons are left out, and whether the crystal can be so doped or so heated isn't calculated.", "The remaining notes are on the crystal's structure and ground state.", "The gap in r²SCAN is typically 20 to 30% too narrow, by our tests."], "caution": "Some of these results are doubtful; see the notes after them.", "values": {"net_doping_per_cm3": [1e+18, 1e+19, 1e+20, 1e+21], "seebeck_coefficient_microvolt_per_K": {"300 K": [-344, -161, -44, null], "600 K": [-434, -242, -86, null], "900 K": [-489, -294, -124, null]}, "seebeck_coefficient_with_scattering_by_density_of_states_microvolt_per_K": {"300 K": [-299, -123, -25, null], "600 K": [-387, -197, -52, null], "900 K": [-437, -243, -76, null]}, "seebeck_coefficient_by_axis_microvolt_per_K": {"a": {"300 K": [-344, -161, -44, null], "600 K": [-434, -242, -86, null], "900 K": [-489, -294, -123, null]}, "b": {"300 K": [-344, -161, -44, null], "600 K": [-435, -242, -86, null], "900 K": [-489, -294, -124, null]}, "c": {"300 K": [-344, -161, -44, null], "600 K": [-434, -242, -85, null], "900 K": [-489, -294, -123, null]}}, "conductivity_over_relaxation_time_1e18_per_ohm_m_s": {"300 K": [0.088, 0.87, 8.1, null], "600 K": [0.086, 0.85, 8.0, null], "900 K": [0.083, 0.82, 7.8, null]}, "conductivity_over_relaxation_time_by_axis_1e18_per_ohm_m_s": {"a": {"300 K": [0.086, 0.84, 7.8, null], "600 K": [0.083, 0.82, 7.7, null], "900 K": [0.08, 0.8, 7.5, null]}, "b": {"300 K": [0.094, 0.93, 8.7, null], "600 K": [0.091, 0.91, 8.5, null], "900 K": [0.089, 0.88, 8.3, null]}, "c": {"300 K": [0.086, 0.84, 7.9, null], "600 K": [0.083, 0.82, 7.7, null], "900 K": [0.08, 0.8, 7.5, null]}}, "fermi_level_above_the_conduction_band_bottom_eV": {"300 K": [-0.04, 0.04, 0.24, null], "600 K": [-0.13, 0.0, 0.23, null], "900 K": [-0.25, -0.06, 0.21, null]}, "conductivity_mass_in_electron_masses": {"300 K": [0.32, 0.32, 0.35, null], "600 K": [0.33, 0.33, 0.35, null], "900 K": [0.34, 0.34, 0.36, null]}, "seebeck_mass_in_electron_masses": {"300 K": [0.31, 0.31, 0.32, null], "600 K": [0.32, 0.32, 0.32, null], "900 K": [0.32, 0.32, 0.34, null]}, "highest_power_factor_over_relaxation_time_1e10_W_per_m_K2_s": {"300 K": 2.3, "600 K": 6.4, "900 K": 14}, "doping_at_that_power_factor_per_cm3": {"300 K": 2e+19, "600 K": 4e+19, "900 K": 4e+20}, "seebeck_coefficient_at_that_power_factor_microvolt_per_K": {"300 K": -128, "600 K": -134, "900 K": -72}, "with_a_coefficient_of_at_least_100_microvolt_per_K": {"highest_power_factor_over_relaxation_time_1e10_W_per_m_K2_s": {"900 K": 12}, "doping_at_that_power_factor_per_cm3": {"900 K": 1e+20}, "seebeck_coefficient_at_that_power_factor_microvolt_per_K": {"900 K": -121}}, "gap_of_these_bands_eV": 5.39}, "structure": {"cell": {"a": 11.464, "b": 4.31, "c": 9.227}, "sites": [["Sr", "4c", 0.19, 0.25, 0.1141], ["O", "4c", 0.1745, 0.25, 0.6127], ["H", "4c", 0.1188, 0.25, 0.6922], ["H", "4c", 0.126, 0.25, 0.5264], ["Br", "4c", 0.3847, 0.25, 0.848], ["Br", "4c", 0.3985, 0.25, 0.3848]], "relaxed_in": "r²SCAN", "starting_structure": "a calculated one from the Materials Project"}, "ground_state": {"method": "r²SCAN", "program": "dft", "energy_above_hull_meV_per_atom": 0, "magnetic_order": "none"}, "notes_on_the_results": {"notes": ["The bands are r²SCAN's, corrected by a fit to HSE06's own levels at 36 k-points. Near the edges the fit misses a point that is left out of it by about 1 meV, on average.", "The bands have a gap of 5.39 eV, against a gap of 4.92 eV in r²SCAN with spin–orbit coupling.", "Within 0.3 eV of their bottom, the conduction bands have minima at Γ (one valley).", "The sums count the calculated bands' states within 1.2 eV of the band edges, with BoltzTraP2's limit on the Fermi function's argument (fd._FD_XMAX) set to 60. For the second set, our script finds the mean squared velocity at each energy in bins of 0.005 meV, on up to eight randomly shifted k-meshes.", "BoltzTraP2 interpolated the bands from 414 k-points that symmetry leaves distinct, and misses further points near the edges by about 2 meV. The crystal's lattice planes lie up to 11.5 Å apart, so each k-point near a band edge was put on a line of 16 across the zone, at right angles to those planes. As a check, the sums were repeated with lines of half as many, and with a Fourier series that is smoother from one line to the next, each time with other random shifts. That changes the given tables of Seebeck coefficients and conductivities by 2% or less, with a coefficient's size taken as at least 86 μV/K and at most 500.", "A null Seebeck coefficient at one doping is where the Fermi level would lie over 0.5 eV beyond the gap, which wasn't calculated.", "The highest power factor is sought among the dopings of 10¹⁷ to 10²¹ per cm³ that give the coefficient the carriers' own sign, and leave the Fermi level within 0.5 eV of the gap. At 900 K it is still rising at one of those limits. At 900 K its coefficient is under 100 μV/K in size, so the carriers' own conduction of heat would leave a poor thermoelectric."]}, "run_times": {"this_property": ["r²SCAN+SOC single point with band energies, 5 runs (24 atoms, 24 k-points): from 13 s (bands at 6 k-points) to 44 s (bands at 54 k-points) on 16 vCPUs, summing to 2.1 min.", "Gaussian-process model of a hybrid's correction to the bands, 3 runs: 1 to 2 s each on 4 vCPUs (AMD EPYC), summing to 5 s.", "HSE06+SOC single point with band energies, 2 runs (24 atoms, 8 k-points, light settings): 2.5 min (bands at 12 k-points) and 3.3 min (bands at 18 k-points) on 16 vCPUs (AMD EPYC).", "r²SCAN+SOC single point with band energies, 4 runs (24 atoms, 24 k-points): from 65 s to 96 s (both of those: bands at 83 k-points) on 16 vCPUs (Intel Xeon), summing to 5.0 min.", "BoltzTraP2, band interpolation and Boltzmann transport, 3 runs (24 atoms, 18 bands): from 16 s (222 irreducible k-points) to 22 s (414 irreducible k-points) on 4 vCPUs (AMD EPYC), summing to 59 s.", "BoltzTraP2, band interpolation and search for valleys (24 atoms, 18 bands, 89 irreducible k-points): 3 s on 4 vCPUs (AMD EPYC).", "Together these used 3.5 vCPU-hours."]}}